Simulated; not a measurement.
{"formula": "Ca2Au2Ga", "space_group": "Immm", "property": "Mössbauer parameters", "of": {"nucleus": "197Au"}, "method": {"name": "r²SCAN", "program": "dft", "known_error": "Those of linear gold(I) were 11 to 38% too small, and those of square-planar gold(III) up to 1.9 mm/s off, most of all where the measured one is near zero."}, "notes": ["Spin–orbit coupling is left out, which can move the gradients at and beside Au. In our tests it moved some heavy elements' by next to nothing, and Bi's in Bi₂Se₃ by over half.", "The line was fitted to shifts from −1.47 to +2.45 mm/s, so one outside that range may be further off."], "values": {"sites": {"Au": {"isomer_shift_mm_per_s": null, "quadrupole_splitting_mm_per_s": 2.84, "Vzz_1e21_V_per_m2": 26.4, "asymmetry": 0.28, "Vzz_axis": "along c"}}}, "structure": {"cell": {"a": 4.247, "b": 6.099, "c": 8.91}, "sites": [["Ca", "4i", 0, 0, 0.2991], ["Au", "4g", 0, 0.2671, 0], ["Ga", "2b", 0, 0.5, 0.5]], "relaxed_in": "r²SCAN", "starting_structure": "a calculated one from the Alexandria database"}, "ground_state": {"method": "r²SCAN", "program": "dft", "energy_above_hull_meV_per_atom": 70, "magnetic_order": "none"}, "notes_on_the_results": {"notes": ["The parameters are for atoms at rest. Velocities are for the γ ray of 77.3 keV. The splitting has the sign of eQVzz, for the ground level's tabulated quadrupole moment Q of +547 mb (Stone, IAEA, INDC(NDS)-0833, 2021).", "At Au the isomer shift comes out as +5.32 mm/s.", "By Löwdin's projections in the DFT code, Au's d orbitals hold 9.66 electrons, and dxy + dx²−y² − (dxz + dyz)/2 − dz² is −0.02, with z along the axis of Vzz. These counts move charge from anions to cations, so they compare only between sites with like neighbours, and to about 0.03 electron. A positive imbalance makes Vzz more positive, but uneven p orbitals, which aren't counted, often outweigh it.", "The isomer shift is against a source in Pt, from the density at the nucleus by a straight line that is fitted to the measured shifts of 12 sites. It misses those by nearly a fifth of their range, so the shift isn't given as a value."]}, "run_times": {"this_property": ["r²SCAN single point with electric field gradients (5 atoms, 3,600 k-points): 38 s on 4 vCPUs (Intel Xeon).", "r²SCAN single point with electric field gradients on a coarser k-mesh as a check (5 atoms, 1,728 k-points): 54 s on 4 vCPUs (Intel Xeon).", "r²SCAN single point (5 atoms, 768 k-points): 50 s on 4 vCPUs (Intel Xeon).", "Together these used 9.5 vCPU-minutes."]}}